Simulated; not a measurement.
{"title": "A matched pair for the selective deposition of Mn: Mn(iPr-amd)₂, with no inhibitor, on Cu(111) and on SiO₂", "precursor": "Mn(iPr-amd)₂ [bis(N,N'-diisopropylacetamidinato)manganese]", "co-reactant": "H₂ [hydrogen]", "series": ["Selective deposition: each precursor, with no inhibitor, on two surfaces. The first is bare Cu(111), and the second is amorphous SiO₂ with 4.1 OH per nm²"], "method": "Plane-wave PAW DFT, on periodic slabs. Learned potentials quenched any glass and proposed the poses and paths, and r²SCAN+rVV10 refined the lowest, so it gives the structures, bond lengths and charges. The other functionals' energies are single points on those structures, with hybrids only where the slab has a gap. A lower pose or path may exist, and only a few sorts of first reaction were searched.", "known_errors": "Such calculations failed our test of whether they predict a measured selectivity. A kinetic rule, which we fixed beforehand, turned their energies into a call of growth on one surface, on the other, or with no selectivity. It was right for 22 of 50 published cases (44%), where always saying “no selectivity” is right for 25. Of the 25 selective cases it got 6 and had 3 backwards, and it called 9 of the other 25 selective. Where all the functionals agreed it was right for 19 of 38. On 24 further cases it got 11, as does that same guess. This tests the slabs, the energies and that rule together, and says nothing of any one energy's accuracy. The simpler comparisons of rates that are given here weren't tested themselves, and neither they nor the methods' agreement should be read as a forecast of whether or where a film grows. Each surface is one small, ideal patch, which is taken to stay as it is. A rate is that of the most reactive site that was found, however scarce, so a face with few such sites can seem as reactive as one with many. Steps, grain boundaries, dirt, later reactions, the precursor's decomposition in the gas and the growth of nuclei are left out, so a ratio of first steps' rates isn't a film's selectivity. This method's transition states missed our check against measurements: r²SCAN+rVV10 put 18 of 19, mostly of small molecules on silicon and metals, lower against the gas than experiments do, and was off by 0.38 eV on average (76% of their mean size, or 3.7 decades in a rate at 250 °C), and rev-vdW-DF2 by 0.30 eV (59%). A second check judged r²SCAN+rVV10's mean errors by pass marks that we fixed beforehand. Its measurements are mostly of small molecules, and its desorptions mostly of weakly bound ones, near 200 K. The 55 free-energy barriers to desorption from metals were 22% off, mostly too high, which passes, but is no better than guessing one value for all (rev-vdW-DF2 was 30% off, mostly too low, and misses). Without Au and Ag r²SCAN+rVV10's error is 32%, which would miss. The 31 on bare oxides and graphite were 18% off, which passes (rev-vdW-DF2 was 29% off, and misses). The 20 prefactors of desorption were 1.5 decades off, mostly too high, which only just passes, but is no better than guessing one value for all. The 16 free-energy barriers to a first reaction on metals were 26% off, mostly too low, which misses (rev-vdW-DF2 was 26% off, mostly too low, and misses). The 14 free-energy barriers to a layer's decomposition on metals were 51% off, mostly too high, which misses, and is no better than guessing one value for all (rev-vdW-DF2 was 50% off, and misses). The worst was four times too high, in a perfect layer that left its fragments no free site, and 3 more layers gave no value. The 10 chances that a precursor reacts at a collision were 4.2 decades off, too high in 8, which misses, and is no better than guessing one value for all (rev-vdW-DF2 was 4.0 decades off, too high in 8, and misses). About half of those references are our estimates from the dose that saturates a face, whereas the calculation is for its best site. The 12 chances that H₂ or CH₄ reacts at a collision with a metal were 1.6 decades off, too high in 12, which passes (rev-vdW-DF2 was 1.0 decades off, too high in 10, and passes). The 43 full layers' densities were 27% off, which misses. On metals the outcome was right for 42 of 43 molecules that react on heating, and 18 of 27 that leave whole, which misses. Another 5 of its slowest cases hadn't ended. No rate was checked for a precursor of Mo, Ru or Hf, on a native oxide, or for any precursor on a layer. The SiO₂ slab isn't in its lowest form. The values here count from the slab as it was prepared, unless they say otherwise.", "definitions": "Energies are electronic ones, in eV, with no zero-point term. A binding energy, a top and a reaction energy count from the surface and the molecule apart, and are negative where they lie lower. A reaction's top is its highest saddle, or what stands in for one, and its products may lie higher still. Its barrier is that top above the whole molecule's bound state, as it's given. No barrier was searched between that state and the gas or a path's start, so the desorption barrier is taken as the binding's size. A reaction's values are those of the site where its path was followed, and its product may lie lower at another. A table of the fastest reaction's rates takes each method's own fastest at each temperature. A star marks what is bound to the surface, and ·H a molecule or ligand that has taken up a hydrogen.", "rates": {"about": "Rates are by transition-state theory, from each named method's energies on r²SCAN+rVV10's structures, with a value for each temperature. The spread is the range of the methods' logarithms. rev-vdW-DF2 and optB88-vdW are close kin, so their agreement shows little. Gases are ideal, with their translation, rigid rotation, symmetry number and spin. Calculated vibrations are r²SCAN+rVV10's harmonic ones, of the whole molecule and of the surface's light atoms that it engages. A small imaginary one counts as real, and any under 50 cm⁻¹ is raised to that. Estimated vibrations come from a rule of ours, which turns a gas's rigid motions into soft vibrations and is fitted to calculated ones, so their prefactors are only typical ones. On 919 calculated states, most of them outside that fit, it misses the free energy's thermal part by 12% on average (about 13-fold in a rate at 280 °C), and by far more with bulky ligands, so it's shifted to match a like calculated state where there is one. Every site is taken to cover 0.2 nm², to match the calculated one, to ignore its neighbours and to trap each molecule that strikes it while it's empty. Desorption follows from that by detailed balance. “At once” marks a constant over kT/h, about 10¹³ s⁻¹, where this theory fails and no spread is given. A reaction's rate is how fast an unreacted site is converted for good, if that were its only reaction. A product can fall back until its by-product leaves, or until a further step uses it up, which is assumed to take a second. Only the time that a site spends unreacted is counted, so a rate can exceed that step's. A reaction with no barrier, whose product lies below the bound molecule, is taken straight from the gas, with no wait as that molecule, so its rate is an upper limit. An H atom that splits off an arriving molecule on a metal is assumed not to return. The rate includes the wait for a molecule, so it can't exceed the collisions, and methods that all reach that limit may still differ on the barrier. Tunnelling, other conformers and a weakly bound molecule's free gliding are left out, so the spread isn't the whole error. These are single steps on an ideal face, and not rates of growth.", "celsius": [150, 250, 350], "pressures_Pa": {"precursor": 10, "co-reactant": 100}}, "surfaces": {"Cu(111)": {"is": "bare Cu(111)", "work_function_eV": {"r²SCAN+rVV10": 4.94}}, "SiO₂": {"is": "amorphous SiO₂ with 4.1 OH per nm²", "note": "This is one patch of 1.5 nm² of one glass, whose sites differ from each other and from other patches'. It has strained small rings, and hollows about 5 Å deep.", "slab's_band_edges_from_the_vacuum_eV": {"r²SCAN+rVV10": {"highest_filled": -8.15, "lowest_empty": -1.93}, "HSE06-D3(BJ)": {"highest_filled": -9.09, "lowest_empty": -1.75}}}}, "precursor_on_the_clean_surfaces": {"Cu(111)": {"cell": "1.48 nm², 108 atoms before the gas, 3×3 k-points and 510 eV", "doubts": ["Some of these results are doubtful; see the notes after them."], "whole_molecule": {"held_by": "2 bonds between its N and the face's Cu and 3 bonds between its Mn and the face's Cu", "shortest_distances_Å": {"its N to the face's Cu": 2.01, "its Mn to the face's Cu": 2.54}, "its_most_stretched_bond": "Mn–N, by 68%", "bader_charge_of_the_bound_molecule_e": -0.02, "binding_energy_eV": {"r²SCAN+rVV10": -2.41, "rev-vdW-DF2": -1.87, "optB88-vdW": -2.19, "spread": "0.54 eV (22%)"}, "vibrations": "calculated", "desorption": {"log10_prefactor_per_second_at_250_C": 22.5, "log10_rate_constant_per_second": {"r²SCAN+rVV10": [-5.4, -0.1, 3.5], "rev-vdW-DF2": [1.0, 5.2, 7.9], "optB88-vdW": [-2.8, 2.0, 5.3], "spread": [6.4, 5.3, 4.4]}}}, "fastest_reaction_by_r²SCAN+rVV10_at_250_C": {"equation": "Mn(iPr-amd)₂ → C₁₆H₃₃MnN₄* + H*, by C–H scission", "doubts": ["Some of these results are doubtful; see the notes after them."], "sort": "scission of one of its C–H bonds", "lengths_at_its_top_Å": {"C–H, parting": 1.68}, "bader_charge_of_the_gas's_atoms_at_its_end_e": 0.15, "barrier_eV": {"rev-vdW-DF2": 1.11, "optB88-vdW": 1.12}, "top_eV": {"rev-vdW-DF2": -0.75, "optB88-vdW": -1.07}, "reaction_energy_eV": {"r²SCAN+rVV10": -1.88, "rev-vdW-DF2": -1.32, "optB88-vdW": -1.64, "spread": "0.56 eV (30%)"}, "vibrations": "calculated and estimated", "log10_prefactor_per_second_at_250_C": 15.1, "notes_on_the_results": {"doubts": ["By r²SCAN+rVV10 at 250 °C its H could return within a second, so its rate holds only if that H is carried off.", "On its path the molecule comes near its periodic image, so the values include that contact.", "Its reaction energy is that of a lower form of the product, to which no way was calculated."]}}, "log10_rate_of_the_fastest_reaction_per_site_per_second": {"r²SCAN+rVV10": [3.8, 4.1, 4.1], "rev-vdW-DF2": [3.3, 3.4], "optB88-vdW": [3.0, 4.0, 4.0]}, "other_reactions": [{"equation": "Mn(iPr-amd)₂ → Mn(iPr-amd)* + iPr-amd*", "doubts": ["Some of these results are doubtful; see the notes after them."], "r²SCAN+rVV10": {"top_eV": -2.25, "reaction_energy_eV": -2.57}, "notes_on_the_results": {"doubts": ["Its top is a constrained structure, and no saddle.", "At 250 °C its product mostly falls back.", "On its path the molecule comes near its periodic image, so the values include that contact."]}}], "notes_on_the_results": {"doubts": ["The bound molecule comes within 2.3 Å of its periodic image, so its energy includes that contact.", "The bound molecule has a bond far longer than in the gas (Mn–N, by 68%), so it's only loosely called whole. Its binding, and the barriers that count from it, are those of a molecule that has already opened or partly come apart."]}}, "SiO₂": {"cell": "1.45 nm², 101 atoms before the gas, 1×1 k-points and 540 eV", "whole_molecule": {"held_by": "1 bond between its Mn and the face's O and 2 hydrogen bonds between its N and the face's H", "shortest_distances_Å": {"its Mn to the face's O": 2.21, "its N to the face's H": 1.55}, "its_most_stretched_bond": "Mn–N, by 10%", "bader_charge_of_the_bound_molecule_e": 0.22, "binding_energy_eV": {"r²SCAN+rVV10": -1.78, "rev-vdW-DF2": -1.53, "optB88-vdW": -2.07, "HSE06-D3(BJ)": -1.9, "ωB97M-V": -1.85, "spread": "0.54 eV (30%)"}, "vibrations": "calculated", "desorption": {"log10_prefactor_per_second_at_250_C": 21.6, "log10_rate_constant_per_second": {"r²SCAN+rVV10": [0.4, 4.5, 7.2], "rev-vdW-DF2": [3.5, 7.0, 9.3], "optB88-vdW": [-2.9, 1.8, 4.9], "HSE06-D3(BJ)": [-1.0, 3.4, 6.3], "ωB97M-V": [-0.3, 3.9, 6.7], "spread": [6.4, 5.2, 4.4]}}}, "fastest_reaction_by_r²SCAN+rVV10_at_250_C": {"equation": "O–H* + Mn(iPr-amd)₂ → O–Mn(iPr-amd)* + HiPr-amd", "doubts": ["Some of these results are doubtful; see the notes after them."], "sort": "exchange of its iPr-amd with the face's O–H", "reaction_energy_with_the_by_product_in_the_gas_eV": {"r²SCAN+rVV10": -0.43, "rev-vdW-DF2": -0.42, "optB88-vdW": -0.6, "HSE06-D3(BJ)": -0.51, "ωB97M-V": -0.45, "spread": "0.18 eV (42%)"}, "desorption_barrier_of_the_by_product_eV": {"r²SCAN+rVV10": 1.8, "rev-vdW-DF2": 1.67, "optB88-vdW": 1.99, "HSE06-D3(BJ)": 1.87, "ωB97M-V": 1.89, "spread": "0.32 eV (18%)"}, "vibrations": "calculated", "notes_on_the_results": {"doubts": ["No barrier was found on the path to its product, so its rate is an upper limit."]}}, "log10_rate_of_the_fastest_reaction_per_site_per_second": {"r²SCAN+rVV10": [4.1, 4.1, 4.1], "rev-vdW-DF2": [4.1, 4.1, 4.1], "optB88-vdW": [4.1, 4.1, 4.1], "HSE06-D3(BJ)": [4.1, 4.1, 4.1], "ωB97M-V": [4.1, 4.1, 4.1], "spread": [0.0, 0.0, 0.0]}}}, "co_reactant_on_the_clean_surface": {"Cu(111)": {"cell": "0.88 nm², 64 atoms before the gas, 4×4 k-points and 510 eV", "whole_molecule": {"held_by": "no bond or hydrogen bond, going by distances", "shortest_distances_Å": {"its H to the face's Cu": 2.99}, "bader_charge_of_the_bound_molecule_e": -0.01, "binding_energy_eV": {"r²SCAN+rVV10": -0.04, "rev-vdW-DF2": -0.04, "optB88-vdW": -0.06, "spread": "0.02 eV"}, "vibrations": "calculated", "desorption": {"log10_prefactor_per_second_at_250_C": 11.4, "log10_rate_constant_per_second": {"r²SCAN+rVV10": [11.9, 11.8, 11.7], "rev-vdW-DF2": [12.0, 11.9, 11.8], "optB88-vdW": [11.8, 11.7, 11.6], "spread": [0.2, 0.2, 0.2]}}}, "fastest_reaction_by_r²SCAN+rVV10_at_250_C": {"equation": "H₂ → H* + H*", "doubts": ["Some of these results are doubtful; see the notes after them."], "sort": "scission of its H–H bond", "lengths_at_its_top_Å": {"H–H, parting": 0.91}, "bader_charge_of_the_gas's_atoms_at_its_end_e": -0.6, "barrier_eV": {"r²SCAN+rVV10": 0.37, "rev-vdW-DF2": 0.57, "optB88-vdW": 0.68, "spread": "0.31 eV (84%)"}, "top_eV": {"r²SCAN+rVV10": 0.33, "rev-vdW-DF2": 0.53, "optB88-vdW": 0.62, "spread": "0.29 eV (88%)"}, "reaction_energy_eV": {"r²SCAN+rVV10": -0.73, "rev-vdW-DF2": -0.38, "optB88-vdW": -0.28, "spread": "0.45 eV (62%)"}, "vibrations": "calculated", "log10_prefactor_per_second_at_250_C": 9.6, "notes_on_the_results": {"doubts": ["By r²SCAN+rVV10 at 250 °C its H could return within a second, so its rate holds only if that H is carried off.", "Its reaction energy is that of a lower form of the product, to which no way was calculated."]}}, "log10_rate_of_the_fastest_reaction_per_site_per_second": {"r²SCAN+rVV10": [0.7, 1.4, 1.8], "rev-vdW-DF2": [-1.7, -0.6, 0.2], "optB88-vdW": [-2.8, -1.5, -0.6], "spread": [3.5, 2.9]}}}, "comparison": {"about": "These are calculated steps on ideal slabs, and no forecast of whether or where a film grows, even where the methods agree. A rule that we built on such steps called 22 of 50 published cases of selective deposition rightly (44%), where always saying “no selectivity” gets 25. What follows comes from the same states as the rates above. The precursor's uptake is how often an empty site gains it for at least a second. Where the bound molecule stays that long, every collision is assumed to count, less any that a calculated saddle before that state turns back. Otherwise it's the collisions times the chance of its likeliest reaction that leaves its central atom there. It has a range where a product can fall back or carry that atom off, or where the whole molecule, if it ignored its neighbours, would fill most sites but leaves within a second, as the further step that uses that state up takes a second or no time. Where r²SCAN+rVV10 has a by-product leave within that second, its calculated exit is the further step, and gives no range.", "log10_of_the_precursor's_uptake_on_Cu(111)_over_that_on_SiO₂": {"r²SCAN+rVV10": [0.0, 0.0, 0.0], "rev-vdW-DF2": [0.0, -0.7, "-1.6 to 0.0"], "optB88-vdW": [0.0, 0.0, 0.0], "spread": [0.0, 0.7]}, "at_250_C": "By r²SCAN+rVV10, on Cu(111) the precursor binds by 2.4 eV and stays, and is assumed to be taken up at every collision, which is an upper limit, as any barrier on its way in is left out. On Cu(111) its bound state already has a bond far longer than in the gas, and so is partly reacted. On SiO₂ the precursor is taken up by reacting (O–H* + Mn(iPr-amd)₂ → O–Mn(iPr-amd)* + HiPr-amd), at about 10^4 s⁻¹. On SiO₂ DFT didn't search for a barrier on the way to that path's start, so the rate may be too high. Its calculated uptake is within tenfold on the two by all 3 methods. It's over 1 s⁻¹ on both by all 3 methods."}, "run_times": {"about": "Measured hours of all the calculations that this pair draws on, most of which other records share. A card is a GPU.", "programs": ["dft", "dft", "PET-MAD-S 1.6.0", "dft-python", "simple-dftd3 1.7"], "r²SCAN+rVV10": {"core_hours": 3073.56}, "rev-vdW-DF2": {"core_hours": 92.78}, "optB88-vdW": {"core_hours": 107.23}, "HSE06-D3(BJ)": {"core_hours": 18.03}, "ωB97M-V": {"core_hours": 83.45, "card_hours": 0.01}, "searches, and other runs": {"core_hours": 263.44, "card_hours": 0.05}}}